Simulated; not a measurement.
{"formula": "Gd3Y13O24", "space_group": "P1", "property": "magnetic ground state among collinear orders", "method": {"name": "r²SCAN", "program": "dft", "known_error": "On compounds whose moments are Gd's in our tests, it told rightly whether a magnet has a net moment or is an antiferromagnet in 74 of 88, and gave a net moment to 14 of the 68 antiferromagnets. Its competing phases and elements may have used one too. Put on one zero, their energies agreed within 0.13 meV per atom in nine of ten, but about one magnetic run in fifty ended in another state."}, "notes": ["The moments are spins alone, and a site's is that within a sphere whose radius is about 0.4 of its atom's shortest bond.", "A label such as Gd1 counts that element's sites, in the structure's order.", "The gap in r²SCAN is typically 20 to 30% too narrow, by our tests."], "caution": "Some of these results are doubtful; see the notes after them.", "structure": {"cell": {"a": 9.208, "b": 9.224, "c": 9.224, "alpha": 109.5, "beta": 109.43, "gamma": 109.44}, "sites": [["Gd", "1a", 0, 0, 0], ["Gd", "1a", 0.0318, 0.2173, 0.7483], ["Gd", "1a", 0.8128, 0.5308, 0.781], ["Y", "1a", 0.0321, 0.7165, 0.2502], ["Y", "1a", 0.0654, 0.5007, 0.5638], ["Y", "1a", 0.2506, 0.4686, 0.2832], ["Y", "1a", 0.2818, 0.2492, 0.5306], ["Y", "1a", 0.283, 0.7504, 0.032], ["Y", "1a", 0.3153, 0.0322, 0.7806], ["Y", "1a", 0.4981, 0.998, 0.4976], ["Y", "1a", 0.5309, 0.7827, 0.8137], ["Y", "1a", 0.532, 0.2816, 0.3131], ["Y", "1a", 0.564, 0.4995, 0.0642], ["Y", "1a", 0.7483, 0.966, 0.2804], ["Y", "1a", 0.7813, 0.25, 0.0333], ["Y", "1a", 0.781, 0.7483, 0.5294], ["O", "1a", 0.0104, 0.218, 0.4856], ["O", "1a", 0.0111, 0.4893, 0.303], ["O", "1a", 0.0216, 0.2639, 0.0031], ["O", "1a", 0.0462, 0.4827, 0.8028], ["O", "1a", 0.0523, 0.9752, 0.7678], ["O", "1a", 0.0555, 0.7918, 0.046], ["O", "1a", 0.239, 0.9784, 0.4994], ["O", "1a", 0.2533, 0.2109, 0.2636], ["O", "1a", 0.2722, 0.7823, 0.7928], ["O", "1a", 0.2931, 0.7178, 0.2705], ["O", "1a", 0.316, 0.2917, 0.8008], ["O", "1a", 0.3244, 0.5205, 0.5638], ["O", "1a", 0.51, 0.7068, 0.0203], ["O", "1a", 0.5111, 0.5209, 0.2916], ["O", "1a", 0.5206, 0.0198, 0.2592], ["O", "1a", 0.5413, 0.2381, 0.0624], ["O", "1a", 0.5499, 0.2773, 0.5705], ["O", "1a", 0.5543, 0.0116, 0.7608], ["O", "1a", 0.7369, 0.7383, 0.7567], ["O", "1a", 0.7476, 0.9854, 0.5387], ["O", "1a", 0.7709, 0.4772, 0.9921], ["O", "1a", 0.7889, 0.0208, 0.0728], ["O", "1a", 0.8126, 0.5091, 0.5171], ["O", "1a", 0.8237, 0.7601, 0.3023]], "relaxed_in": "r²SCAN", "starting_structure": "a calculated one from the Materials Project"}, "values": {"magnetic_order": "ferrimagnetic", "kind_of_order_is_decided_in_this_method": false, "net_moment_μB_per_formula_unit": 7.0, "magnetisation_T": 0.14, "site_moments_μB": {"Gd1": -6.85, "Gd2": 6.85, "Gd3": 6.85}, "list_of_orders": [{"order": "spins opposed in all of the Gd1–Gd2 pairs at 3.56 Å, all of the Gd2–Gd3 pairs at 4.03 Å, none of the Gd1–Gd2 pairs at 6.39 Å and none of the Gd2–Gd3 pairs at 6.66 Å", "energy_meV_per_magnetic_atom": -1.7}, {"order": "spins opposed in all of the Gd1–Gd2 pairs at 3.56 Å, all of the Gd2–Gd3 pairs at 4.03 Å, all of the Gd1–Gd2 pairs at 6.39 Å and all of the Gd2–Gd3 pairs at 6.66 Å", "energy_meV_per_magnetic_atom": -1.7}, {"order": "spins opposed in all of the Gd1–Gd2 pairs at 3.56 Å, all of the Gd2–Gd3 pairs at 4.03 Å, all of the Gd1–Gd2 pairs at 6.39 Å and none of the Gd2–Gd3 pairs at 6.66 Å", "energy_meV_per_magnetic_atom": -1.7}, {"order": "the ground state's order (spins opposed in all of the Gd1–Gd2 pairs at 3.56 Å, none of the Gd2–Gd3 pairs at 4.03 Å, all of the Gd1–Gd2 pairs at 6.39 Å and none of the Gd2–Gd3 pairs at 6.66 Å)", "energy_meV_per_magnetic_atom": -1.5}, {"order": "parallel spins", "energy_meV_per_magnetic_atom": 0}]}, "ground_state": {"method": "r²SCAN", "program": "dft", "energy_above_hull_meV_per_atom": 1}, "notes_on_the_results": {"notes": ["By their coarse meshes of k-points, the list's energies can be several meV off.", "The magnetic order is undecided, since the lowest states are too close to rank with confidence. One of them has opposed spins and no net moment, and the values are for another. Spins are opposed in all of the Gd1–Gd2 pairs at 3.56 Å and in all of the Gd1–Gd3 pairs at 3.56 Å.", "No state is clearly lower than this one, of those found from 32 collinear starts. The list's distances and energies, per Gd, are from rougher runs with fewer k-points, on the structure relaxed from parallel spins. With the full k-points, and relaxed only where that promised a gain, this state lies 1.5 meV per Gd below parallel spins. Relaxing this order promised next to no gain, so its structure is the one to which the parallel start relaxed. The order that is lowest in the list has no final run to set against this one, so the pattern of the opposed spins is in doubt. In the rougher runs, an opposed order at −1.7 meV per Gd has a gap in r²SCAN that is 0.12 eV wider than parallel spins'. The list leaves out further states, from −1.7 up."]}}